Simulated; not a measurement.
{"material": "P6₃/mmc Cd(0001) on P6₃/mcm Hf₅Al₃N(0001)", "family": "joints between two conductors", "design": {"substrate": "Hf5Al3N", "film": "Cd", "fit": 1}, "method": "One abrupt interface between two stoichiometric slabs in vacuum, at 0 K, with the film strained to the substrate. Indices are on the axes of each space group's standard setting. Each crystal was relaxed beforehand in r²SCAN+rVV10 in VASP. The learned potential PET-MAD ranked its faces and endings, and with D3 chose the arrangement, and but for magnetic metals and some other magnets set the film's thinning and inner displacements and each slab's far face, which DFT holds as they are. r²SCAN+rVV10 in our DFT code (PAW, 480 eV, dipole correction) relaxed up to 6 Å on each side of the interface, and the same atoms of each slab alone, for up to three pairs of endings. The values are those of the pair with the highest work of separation less the cost of its two cuts, which is the potential's less what the bare slabs gain in DFT.", "check_against_measurements": {"summary": "The works were compared with published values for 30 pairs. The 6 pairs of solid elements, whose values rest on estimated surface energies, were 0.27 J/m² off (root mean square), but the 24 of a metal on a carbide, nitride or boride, mostly measured as liquid drops and then raised by 28% (the median by which the solid metals' calculated surface energies exceed their liquids' measured surface tensions), were 1.3 J/m² too high on average, and their differences hardly beat predicting none (1.15 against 1.26 J/m²). The work functions of 41 faces, nearly all of elements, were 0.31 eV off, and 0.11 eV too low on average. Works between other compounds, and the distance, are unchecked. About a fifth of the library was added after this comparison: most of its magnets, ordered alloys and semimetals, every crystal of over 24 atoms, and those with Pr, Nd or a noble gas.", "properties": {"work of separation": {"bar": "missed, with an error in a change of 1.18 J/m², against a bar of 0.45 and 1.44 for predicting no change", "least_change_taken_as_resolved": "1.45 J/m²"}, "contact potential": {"bar": "missed, with an error in a change of 0.41 eV, against a bar of 0.30 and 0.82 for predicting no change", "least_change_taken_as_resolved": "0.45 eV"}}}, "warnings": ["Nothing tests how far the two crystals would react in time, or whether this interface could be grown. Other faces, endings or oxygen contents can give very different values."], "caution": "Some of these results are doubtful; see the notes after them.", "substrate": {"formula": "Hf5Al3N", "space_group": "P6_3/mcm", "lattice_lengths_A": [8.031, 8.031, 5.629], "face": "(0001)", "cells_in_the_ending": 1, "outer_planes_before_relaxing": "Hf₂N, Hf₃Al₃ at 1.4 Å, Hf₂N at 2.8 Å", "on_the_relaxed_bare_face": "each element's outermost atom lies at a depth of 0.0 Å for Hf, 0.5 Å for N and 1.0 Å for Al", "bare_work_function_eV": 3.17}, "film": {"formula": "Cd", "space_group": "P6_3/mmc", "lattice_lengths_A": [2.981, 2.981, 5.549], "face": "(0001)", "cells_in_the_ending": 1, "outer_planes_before_relaxing": "Cd, Cd at 2.8 Å", "note": "The lattice lengths are the unstrained crystal's, and the bare levels the strained film's.", "bare_work_function_eV": 3.97}, "fit": "7 cells of Cd(0001) on 1 of Hf₅Al₃N(0001), with [1-540] along [11-20], in 55.9 Å² and 80 atoms; the film is strained by +1.8% and +1.8% in the plane and −4.2% along its normal", "values": {"work_of_separation_J_per_m2": 2.43, "shortest_distance_across_A": 2.57, "contact_potential_eV": 0.8}, "standard_errors": {"work_of_separation_J_per_m2": 0.16, "contact_potential_eV": 0.69, "shortest_distance_across_A": 0.12}, "definitions": {"work_of_separation_J_per_m2": "The energy to part the interface into two relaxed slabs, with the film still strained.", "shortest_distance_across_A": "The shortest distance between an atom of the substrate and one of the film.", "contact_potential_eV": "The film's work function less the substrate's, on the bare faces that join.", "standard_errors": "Rough allowances for tied endings, a field in a slab, charge in r²SCAN's bands or a semimetal's gap on the k-mesh. They aren't statistical, and leave out the method's own error."}, "search": ["the learned potential PET-MAD, with D3's dispersion, relaxed 32 placings of 2 pairs of endings, and has a work of separation of 2.37 J/m² for this one", "Hf₅Al₃N ends, before relaxing and in one cell of its face, in Hf₂N, Hf₃Al₃ at 1.4 Å, Hf₂N at 2.8 Å", "Cd ends, before relaxing and in one cell of its face, in Cd, Cd at 2.8 Å"], "other_endings": ["in the same DFT with Hf₅Al₃N ending in Hf₃Al₃, Hf₂N at 1.4 Å, Hf₃Al₃ at 2.8 Å, which ranks 0.38 J/m² behind: contact potential −0.58 eV and work of separation 2.11 J/m², with a bare work function of 4.56 eV for Hf₅Al₃N and Cd–Al nearest across (its joined cell's furthest atom, of Cd, moved 0.49 Å)", "another pair of endings ties with the first, in this ranking or in the potential's alone, so its values could have come first"], "bonding": "shortest distance across 2.57 Å (Cd–N, the film's atom first); contacts within 1.17 times their covalent radii and 0.7 Å of both atoms' shortest: Cd–Al 5.4 per nm² at 2.77–2.80 Å, Cd–Hf 39.4 per nm² at 2.98–3.58 Å", "structure": {"cell_A": [[8.031, 0.0, 0.0], [-4.016, 6.955, 0.0], [0.0, 0.0, 40.32]], "symbols": "Hf Hf Hf Al Al Al Hf Hf N Hf Hf Hf Al Al Al Hf Hf N Hf Hf Hf Al Al Al Hf Hf N Hf Hf Hf Al Al Al Hf Hf N Hf Hf Hf Al Al Al Hf Hf N Cd Cd Cd Cd Cd Cd Cd Cd Cd Cd Cd Cd Cd Cd Cd Cd Cd Cd Cd Cd Cd Cd Cd Cd Cd Cd Cd Cd Cd Cd Cd Cd Cd Cd Cd", "substrate_atoms": 45, "positions_from_the_learned_potential_A": [[-3.1, 5.37, 7.76], [6.2, 0.0, 7.75], [0.92, 1.59, 7.76], [-1.6, 2.78, 7.47], [3.21, 0.0, 7.46], [2.41, 4.18, 7.48], [-0.0, 4.64, 8.72], [4.02, 2.31, 8.72], [4.02, 6.95, 8.97], [-0.91, 1.58, 10.4], [1.82, 0.0, 10.4], [3.11, 5.38, 10.4], [-2.38, 4.12, 10.26], [4.76, 0.0, 10.27], [1.64, 2.84, 10.26], [4.02, 2.32, 11.72], [-0.0, 4.64, 11.72], [0.0, 0.0, 11.77], [-3.11, 5.39, 13.17], [6.22, 0.0, 13.17], [0.9, 1.57, 13.17], [-1.62, 2.81, 13.17], [3.24, 0.0, 13.17], [2.39, 4.15, 13.17], [-0.0, 4.64, 14.57], [4.02, 2.32, 14.57], [0.0, 0.0, 14.57], [-0.91, 1.58, 15.97], [1.82, 0.0, 15.97], [3.1, 5.38, 15.97], [5.64, 4.14, 16.0], [4.78, 0.0, 16.0], [1.62, 2.81, 16.01], [4.02, 2.32, 17.46], [-0.01, 4.65, 17.45], [-0.0, 0.0, 17.28], [-3.11, 5.39, 18.75], [6.22, 0.0, 18.75], [0.9, 1.58, 18.74], [6.38, 2.85, 18.8], [3.3, 0.0, 18.81], [2.37, 4.11, 18.78], [0.0, 4.62, 20.37], [4.01, 2.34, 20.38], [0.0, 0.01, 19.86], [2.09, 2.51, 32.86], [2.67, 0.85, 30.14], [2.09, 2.51, 27.52], [2.88, 0.78, 24.54], [1.66, 2.59, 22.23], [-0.2, 4.5, 32.86], [0.37, 2.84, 30.14], [-0.2, 4.5, 27.52], [0.45, 2.51, 25.12], [-0.01, 4.65, 23.31], [-0.78, 1.52, 32.86], [3.81, 6.82, 30.14], [-0.78, 1.52, 27.52], [4.04, 6.88, 23.65], [-0.98, 1.81, 21.35], [-2.5, 6.48, 32.86], [-1.92, 4.83, 30.14], [-2.5, 6.48, 27.52], [-2.16, 4.96, 25.14], [-1.96, 6.93, 21.34], [4.96, 3.5, 32.86], [5.53, 1.85, 30.14], [4.96, 3.5, 27.52], [5.64, 2.14, 24.2], [5.45, 4.26, 22.13], [4.39, 0.52, 32.86], [0.95, 5.82, 30.14], [4.39, 0.52, 27.52], [1.48, 6.32, 25.09], [4.92, 0.1, 22.1], [2.67, 5.49, 32.86], [3.24, 3.83, 30.14], [2.67, 5.49, 27.52], [3.14, 3.92, 24.54], [2.93, 5.18, 21.35]], "relaxed_positions_A": [[-3.1, 5.37, 7.76], [6.2, 0.0, 7.75], [0.92, 1.59, 7.76], [-1.6, 2.78, 7.47], [3.21, 0.0, 7.46], [2.41, 4.18, 7.48], [-0.0, 4.64, 8.72], [4.02, 2.31, 8.72], [4.02, 6.95, 8.97], [-0.91, 1.58, 10.4], [1.82, 0.0, 10.4], [3.11, 5.38, 10.4], [-2.38, 4.12, 10.26], [4.76, 0.0, 10.27], [1.64, 2.84, 10.26], [4.02, 2.32, 11.72], [-0.0, 4.64, 11.72], [0.0, 0.0, 11.77], [-3.11, 5.39, 13.17], [6.22, 0.0, 13.17], [0.9, 1.57, 13.17], [-1.62, 2.81, 13.17], [3.24, 0.0, 13.17], [2.39, 4.15, 13.17], [0.0, 4.64, 14.57], [4.02, 2.32, 14.57], [0.0, 0.0, 14.57], [-0.9, 1.57, 15.98], [1.81, 0.0, 15.98], [3.11, 5.39, 15.98], [5.63, 4.14, 16.0], [4.79, -0.0, 16.0], [1.63, 2.83, 16.04], [4.03, 2.29, 17.48], [-0.03, 4.66, 17.47], [0.0, 0.0, 17.27], [-3.11, 5.38, 18.76], [6.22, -0.01, 18.75], [0.9, 1.58, 18.78], [6.38, 2.86, 18.81], [3.3, -0.0, 18.82], [2.36, 4.09, 18.74], [0.01, 4.62, 20.38], [3.99, 2.32, 20.39], [0.01, -0.0, 19.83], [2.22, 2.67, 32.96], [2.8, 1.02, 30.24], [2.22, 2.67, 27.62], [2.92, 0.79, 24.32], [1.56, 2.57, 22.15], [-0.07, 4.66, 32.96], [0.5, 3.0, 30.24], [-0.07, 4.66, 27.62], [0.6, 2.5, 25.16], [-0.02, 4.66, 23.36], [-0.64, 1.68, 32.96], [3.95, 6.98, 30.24], [-0.64, 1.68, 27.62], [3.98, 6.93, 23.61], [-1.05, 1.85, 21.32], [-2.36, 6.65, 32.96], [-1.79, 4.99, 30.24], [-2.36, 6.65, 27.62], [-2.17, 5.06, 25.19], [-1.91, 6.91, 21.32], [5.09, 3.67, 32.96], [5.67, 2.01, 30.24], [5.09, 3.67, 27.62], [5.76, 2.17, 24.25], [5.43, 4.3, 22.12], [4.52, 0.69, 32.96], [1.08, 5.98, 30.24], [4.52, 0.68, 27.62], [1.45, 6.32, 25.17], [5.01, 0.06, 22.08], [2.8, 5.65, 32.96], [3.37, 4.0, 30.24], [2.8, 5.65, 27.62], [3.17, 3.94, 24.46], [2.9, 5.08, 21.3]], "largest_force_eV_per_A": 0.044}, "notes_on_the_results": {"warnings": ["The joined cell has rearranged, moving an atom of Cd in Cd by 1.4 Å, and another search could end elsewhere.", "In the joined cell, through much of the slab of Cd, some distances between neighbours have changed by about 0.5 Å beyond any strain, so it may no longer have the structure that is named."]}, "run_times": ["structure search with the learned potential PET-MAD and D3 (80 atoms): 171 s on 16 vCPUs (AMD EPYC).", "r²SCAN+rVV10 relaxation of a slab in our DFT code, 5 runs (35 to 80 atoms): 26 to 284 s each on 16 vCPUs (Intel Xeon).", "r²SCAN+rVV10 single point of a slab in our DFT code, 5 runs (35 to 80 atoms): 39 to 1,239 s each on 16 vCPUs (Intel Xeon)."]}